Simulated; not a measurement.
{"formula": "FeCoP2", "space_group": "Pmn2_1", "property": "Mössbauer parameters", "of": {"nucleus": "57Fe"}, "method": {"name": "r²SCAN", "program": "dft", "known_error": "In our tests its isomer shifts missed 37 measured ones by 0.07 mm/s on average, and its splittings were typically a quarter off, but far more in FeSi, FeP and FeSe and where d orbitals are nearly degenerate."}, "notes": ["The parameters are for atoms at rest. Velocities are for the γ ray of 14.41 keV. The splitting has the sign of eQVzz, for the excited level's tabulated quadrupole moment Q of +160 mb (Stone, IAEA, INDC(NDS)-0833, 2021).", "The isomer shift is against α-iron, at room temperature, from the density at the nucleus by a straight line that is fitted to the measured shifts of 37 sites.", "Where the asymmetry is near 1, the signs and Vzz's axis say little.", "The remaining notes are on the crystal's structure and ground state.", "r²SCAN puts the magnetic metals Cr, Fe and Co too low in energy beside many of their compounds, so one that has been made can seem unstable, most of all where that element is among its competing phases."], "structure": {"cell": {"a": 3.211, "b": 4.989, "c": 5.571}, "sites": [["Fe", "2a", 0, 0.2517, 0], ["Co", "2a", 0, 0.7517, 0.0959], ["P", "2a", 0, 0.0599, 0.3746], ["P", "2a", 0, 0.5609, 0.7194]], "relaxed_in": "r²SCAN", "starting_structure": "a calculated one from the Open Quantum Materials Database"}, "values": {"sites": {"Fe": {"isomer_shift_mm_per_s": 0.22, "quadrupole_splitting_mm_per_s": 0.32, "Vzz_1e21_V_per_m2": 1.7, "asymmetry": 0.89, "Vzz_axis": "along b"}}}, "ground_state": {"method": "r²SCAN", "program": "dft", "energy_above_hull_meV_per_atom": 1, "magnetic_order": "none"}, "notes_on_the_results": {"notes": ["By Löwdin's projections, Fe's d orbitals hold 7.14 electrons, and dxy + dx²−y² − (dxz + dyz)/2 − dz² is +0.15, with z along the axis of Vzz. These counts move charge from anions to cations, so they compare only between sites with like neighbours, and to about 0.03 electron. A positive imbalance makes Vzz more positive, but uneven p orbitals, which aren't counted, often outweigh it."]}, "run_times": {"this_property": ["r²SCAN single point with electric field gradients, 2 runs (8 atoms): 17 s (2,016 k-points) and 46 s (4,320 k-points) on 16 vCPUs (AMD EPYC).", "r²SCAN single point (8 atoms, 924 k-points): 49 s on 4 vCPUs (AMD EPYC).", "Together these used 20 vCPU-minutes."]}}